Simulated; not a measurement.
{"formula": "Ba2YMn3O7", "space_group": "Pmmm", "property": "band gap", "method": {"name": "HSE06, without phonons or spin–orbit coupling", "program": "dft", "known_error": "In our tests HSE06 left no gap in two magnets that are measured to have one of about 1 eV or more."}, "notes": ["The calculation keeps the crystal's symmetry, so it could miss a gap that needs orbitals or charges to order, or atoms to pair.", "The remaining notes are on the crystal's structure and ground state.", "r²SCAN+U can choose the wrong magnetic order, or give one to a crystal that really has none."], "caution": "The crystal's structure or ground state is in some doubt; see the notes after the results.", "structure": {"cell": {"a": 3.914, "b": 3.987, "c": 11.584}, "sites": [["Ba", "2q", 0, 0, 0.3217], ["Y", "1a", 0, 0, 0], ["Mn", "1h", 0.5, 0.5, 0.5], ["Mn", "2t", 0.5, 0.5, 0.1526], ["O", "1d", 0.5, 0, 0.5], ["O", "2r", 0, 0.5, 0.1209], ["O", "2s", 0.5, 0, 0.1215], ["O", "2t", 0.5, 0.5, 0.3329]], "relaxed_in": "r²SCAN+U (U = 1.7 eV on Mn)", "starting_structure": "a calculated one from the Materials Project"}, "values": {"band_gap_eV": 0.0, "sizes_of_the_largest_moments_within_atomic_spheres_μB": {"Mn": 3.78}}, "ground_state": {"method": "r²SCAN+U", "program": "dft", "energy_above_hull_meV_per_atom": 32, "band_gap_eV": 0.0, "magnetic_order": "antiferromagnetic", "kind_of_order_is_decided_in_this_method": false}, "notes_on_the_results": {"notes": ["The remaining notes are on the crystal's structure and ground state.", "The magnetic order is undecided, since the lowest states are too close to rank with confidence.", "The crystal comes out as a metal with its U, which suits insulators: a U favours moments, and an order of charges or orbitals that would open a gap can be missed."]}, "run_times": {"this_property": ["HSE06 single point with band energies (26 atoms, 50 k-points, bands at 9 k-points, spin-polarised): 3.4 min on 16 vCPUs (AMD EPYC).", "HSE06 single point with band energies (26 atoms, 50 k-points, bands at 9 k-points, spin-polarised): 3.0 min on 32 vCPUs (AMD EPYC).", "PBEsol+U single point, 2 runs (26 atoms, 12 k-points, spin-polarised): 22 s each on 4 vCPUs (AMD EPYC).", "PBEsol+U search for the lowest filling of the orbitals (26 atoms, 12 k-points, spin-polarised, light settings): 2.2 min on 4 vCPUs (AMD EPYC).", "Together these used 2.7 vCPU-hours."]}}